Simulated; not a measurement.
{"pair": "As–Cs", "atomic_numbers": [33, 55], "series": ["Short-range repulsion between As and another atom", "Short-range repulsion between Cs and another atom"], "about": "The energy of two neutral atoms as they're pushed together, over that of the separate atoms in the same method. It sets how an ion scatters and slows in plasma etching, sputtering and implantation. Each value is that of the lowest electronic state found with the nuclei at rest. A real collision can be too fast to stay in that state, and can eject electrons, and in a solid the neighbours change the last few eV.", "method": "All-electron calculations in PySCF, spin-unrestricted, with scalar relativity (spin-free X2C), Gaussian nuclei, density fitting and no spin–orbit coupling. The basis is Dyall's uncontracted all-electron triple-zeta one, to which we added even-tempered diffuse functions, and d and f functions in its gaps. It has no counterpoise correction. Of the functionals, r²SCAN is the main one, and only ωB97M-V has a term for dispersion.", "search": "At each distance r²SCAN searched the spins and the numbers of filled σ, π, δ and φ orbitals, in the like double-zeta basis, with real orbitals and the symmetry C2v. It moved one electron at a time, tried the neighbouring distances' configurations and orbitals, and tried opposite spins on the two atoms. The other methods ranked up to twelve of its configurations within 2 eV of its lowest, in that basis. Its own lowest few and each of theirs were then run in the triple-zeta basis, where each method gives its lowest. They all start from r²SCAN's orbitals, so they can miss a state that it puts higher or lacks, as where Hartree–Fock would part the two spins further, or slide into another of the same symmetry. No solution's stability was tested, so one may be a saddle point, and too high. For each free atom, up to eight within 2 eV were run in every method. A d-block atom was also run from every high-spin filling of its s and d orbitals, and of their hybrids. Under about 100 eV, Hartree–Fock then made a like search of its own for the pair, and gives the lower of its two results. MP2 and CCSD(T) weren't run on that search's states.", "correlated_methods": "CCSD(T) is unrestricted MP2 in the triple-zeta basis, plus the difference between CCSD(T) and MP2 in the double-zeta one, without its highest empty orbitals. For the pair it's the lowest over the configurations that are lowest in r²SCAN, ωB97M-V or MP2. A run with an amplitude over 0.6 has broken down, and isn't counted, for the pair or for an atom. CCSD(T) also needs the same Hartree–Fock determinant in both bases. So under 100 eV it isn't given where a jump in the difference between their MP2 correlation energies suggests otherwise, as at about 0.2% of points. MP2 and CCSD(T) correlate the outer 34 of the 88 electrons, and are given only at distances where a gap still lies between those and the rest. In MP2 tests of four heavy pairs that freeze shallow shells, that raised the repulsion by up to 4% at 20 to 110 eV, and by up to 16% at a few eV.", "formulas": "ZBL, Kr–C and Molière aren't calculations of this pair. They're the general screened Coulomb formulas that simulators of sputtering and implantation use, with the last two on Firsov's screening length, as in SDTrimSP's manual (Mutzke et al., report IPP 2019-02).", "numerical_checks": "A sample of 89 pairs was searched again, about twice as widely. Atoms with open d shells are the hardest to search, and there is one such atom in 39 of those pairs, and two in 14. Of the sample's 1845 distances, the second search was over 0.05 eV lower at 5 (at worst by 0.08 eV, for Mg–La at 2.2 Å, or 4% of its energy of 2.11 eV), and the first at 4 (at worst by 0.12 eV, for Br–Zr at 2 Å, or 7.1% of its energy of -1.67 eV). At 24 test geometries of 12 pairs, a much finer grid, exact integrals on the same density, and dropping fewer nearly dependent functions each moved r²SCAN's repulsion by at most 0.004 eV, and at most 0.7%.", "lab_check": "This sort of pair hasn't been checked against measurements, which we have only for pairs of noble gases. Pairs of noble gases missed our check against 26 curves of 14 pairs, which were fitted to the scattering of fast beams between 1954 and 1974, and mostly come from one review (Leonas, Sov. Phys. Usp. 15, 266 (1973)). At the middles of those curves, from 0.4 to 78 eV, r²SCAN's closest approach is off by a mean 5.4% (the mark was 5%, the signed mean is +3.7% and the worst 13%), CCSD(T)'s by 5.4% and the ZBL formula's by 9.7%. In its changes between pairs, of a mean 0.61 Å, r²SCAN is off by 21% (the mark was a third), with the right sign in 219 of the 222 over 0.1 Å.", "free_atoms_in_r²SCAN": {"As": {"spin": 3, "highest_filled_level_eV": -6.31}, "Cs": {"spin": 1, "highest_filled_level_eV": -2.32}}, "energies_eV": [{"distance_Å": 0.3, "r²SCAN": 10593.2, "LDA": 10566.4, "PBE0": 10587.0, "ωB97M-V": 10593.0, "Hartree–Fock": 10607.3, "ZBL": 11031.9, "Kr–C": 10449.9, "Molière": 11111.2}, {"distance_Å": 0.35, "r²SCAN": 7199.4, "LDA": 7176.5, "PBE0": 7195.4, "ωB97M-V": 7200.2, "Hartree–Fock": 7217.1, "ZBL": 7385.9, "Kr–C": 6983.9, "Molière": 7770.7}, {"distance_Å": 0.4, "r²SCAN": 5005.7, "LDA": 4987.7, "PBE0": 5002.7, "ωB97M-V": 5007.0, "Hartree–Fock": 5020.5, "ZBL": 5118.2, "Kr–C": 4819.9, "Molière": 5603.8}, {"distance_Å": 0.45, "r²SCAN": 3524.2, "LDA": 3509.1, "PBE0": 3522.3, "ωB97M-V": 3525.8, "Hartree–Fock": 3538.8, "ZBL": 3646.0, "Kr–C": 3413.7, "Molière": 4130.3}, {"distance_Å": 0.5, "r²SCAN": 2567.7, "LDA": 2554.8, "PBE0": 2566.5, "ωB97M-V": 2569.3, "Hartree–Fock": 2581.5, "ZBL": 2656.1, "Kr–C": 2470.3, "Molière": 3093.5}, {"distance_Å": 0.6, "r²SCAN": 1465.9, "LDA": 1456.7, "PBE0": 1465.2, "ωB97M-V": 1468.2, "Hartree–Fock": 1477.3, "ZBL": 1485.3, "Kr–C": 1362.2, "Molière": 1795.3}, {"distance_Å": 0.7, "r²SCAN": 881.7, "LDA": 874.5, "PBE0": 881.5, "ωB97M-V": 883.9, "Hartree–Fock": 892.2, "MP2": 885.2, "CCSD(T)": 886.4, "ZBL": 875.4, "Kr–C": 791.9, "Molière": 1075.1}, {"distance_Å": 0.8, "r²SCAN": 536.0, "LDA": 529.9, "PBE0": 535.8, "ωB97M-V": 537.4, "Hartree–Fock": 545.2, "MP2": 537.4, "CCSD(T)": 538.6, "ZBL": 536.5, "Kr–C": 478.6, "Molière": 658.0}, {"distance_Å": 0.9, "r²SCAN": 334.2, "LDA": 329.5, "PBE0": 334.2, "ωB97M-V": 335.3, "Hartree–Fock": 341.3, "MP2": 334.8, "CCSD(T)": 335.8, "ZBL": 339.0, "Kr–C": 297.6, "Molière": 409.2}, {"distance_Å": 1.0, "r²SCAN": 217.0, "LDA": 213.3, "PBE0": 217.1, "ωB97M-V": 217.9, "Hartree–Fock": 223.0, "MP2": 217.3, "CCSD(T)": 218.1, "ZBL": 219.7, "Kr–C": 189.0, "Molière": 257.7}, {"distance_Å": 1.1, "r²SCAN": 145.6, "LDA": 142.5, "PBE0": 145.8, "ωB97M-V": 146.3, "Hartree–Fock": 151.0, "MP2": 145.7, "CCSD(T)": 146.5, "ZBL": 145.6, "Kr–C": 122.0, "Molière": 164.0}, {"distance_Å": 1.2, "r²SCAN": 99.44, "LDA": 96.66, "PBE0": 99.54, "ωB97M-V": 99.99, "Hartree–Fock": 104.4, "MP2": 99.52, "CCSD(T)": 100.3, "ZBL": 98.38, "Kr–C": 79.73, "Molière": 105.2}, {"distance_Å": 1.3, "r²SCAN": 68.2, "LDA": 65.76, "PBE0": 68.29, "ωB97M-V": 68.64, "Hartree–Fock": 72.79, "MP2": 68.3, "CCSD(T)": 68.99, "ZBL": 67.67, "Kr–C": 52.61, "Molière": 67.94}, {"distance_Å": 1.4, "r²SCAN": 46.62, "LDA": 44.48, "PBE0": 46.7, "ωB97M-V": 46.98, "Hartree–Fock": 50.84, "MP2": 46.78, "CCSD(T)": 47.38, "ZBL": 47.31, "Kr–C": 34.97, "Molière": 44.15}, {"distance_Å": 1.5, "r²SCAN": 31.65, "LDA": 29.78, "PBE0": 31.72, "ωB97M-V": 31.94, "Hartree–Fock": 35.53, "MP2": 31.88, "CCSD(T)": 32.39, "ZBL": 33.58, "Kr–C": 23.4, "Molière": 28.84}, {"distance_Å": 1.6, "r²SCAN": 21.3, "LDA": 19.67, "PBE0": 21.38, "ωB97M-V": 21.56, "Hartree–Fock": 24.89, "MP2": 21.6, "CCSD(T)": 22.02, "ZBL": 24.15, "Kr–C": 15.74, "Molière": 18.92}, {"distance_Å": 1.8, "r²SCAN": 9.363, "LDA": 8.054, "PBE0": 9.43, "ωB97M-V": 9.544, "Hartree–Fock": 12.5, "MP2": 9.736, "CCSD(T)": 10.01, "ZBL": 12.95, "Kr–C": 7.208, "Molière": 8.236}, {"distance_Å": 2.0, "r²SCAN": 3.875, "LDA": 2.762, "PBE0": 3.929, "ωB97M-V": 3.979, "Hartree–Fock": 6.668, "MP2": 4.28, "CCSD(T)": 4.43, "ZBL": 7.22, "Kr–C": 3.345, "Molière": 3.63}, {"distance_Å": 2.2, "r²SCAN": 1.437, "LDA": 0.455, "PBE0": 1.472, "ωB97M-V": 1.439, "Hartree–Fock": 3.902, "MP2": 1.837, "CCSD(T)": 1.872, "ZBL": 4.151, "Kr–C": 1.569, "Molière": 1.616}, {"distance_Å": 2.4, "r²SCAN": 0.424, "LDA": -0.453, "PBE0": 0.437, "ωB97M-V": 0.312, "Hartree–Fock": 2.415, "MP2": 0.796, "CCSD(T)": 0.718, "ZBL": 2.444, "Kr–C": 0.742, "Molière": 0.726}, {"distance_Å": 2.6, "r²SCAN": -0.536, "LDA": -1.009, "PBE0": -0.429, "ωB97M-V": -0.426, "Hartree–Fock": 1.09, "MP2": -0.032, "CCSD(T)": -0.072, "ZBL": 1.464, "Kr–C": 0.354, "Molière": 0.328}, {"distance_Å": 2.8, "r²SCAN": -1.038, "LDA": -1.405, "PBE0": -0.926, "ωB97M-V": -0.98, "Hartree–Fock": 0.361, "MP2": -0.56, "CCSD(T)": -0.635, "ZBL": 0.889, "Kr–C": 0.169, "Molière": 0.149}], "closest_approach": {"about": "The turning point of a head-on collision with that energy in the centre-of-mass frame, by interpolating each method's energies.", "values": [{"energy_eV": 1, "distance_Å": {"r²SCAN": 2.275, "LDA": 2.133, "PBE0": 2.279, "ωB97M-V": 2.264, "Hartree–Fock": 2.618, "MP2": 2.356, "CCSD(T)": 2.342, "ZBL": 2.752, "Kr–C": 2.32, "Molière": 2.32}, "formulas'_errors_in_%_of_r²SCAN's_distance": {"ZBL": 21.0, "Kr–C": 2.0, "Molière": 2.0}, "of_the_methods_but_Hartree–Fock": {"spread_in_%_of_r²SCAN's_distance": 9.8, "against_ZBL": "all stop the atoms closer together"}}, {"energy_eV": 3, "distance_Å": {"r²SCAN": 2.055, "LDA": 1.986, "PBE0": 2.058, "ωB97M-V": 2.06, "Hartree–Fock": 2.316, "MP2": 2.084, "CCSD(T)": 2.092, "ZBL": 2.322, "Kr–C": 2.029, "Molière": 2.047}, "formulas'_errors_in_%_of_r²SCAN's_distance": {"ZBL": 13.0, "Kr–C": -1.3, "Molière": -0.4}, "of_the_methods_but_Hartree–Fock": {"spread_in_%_of_r²SCAN's_distance": 5.2, "against_ZBL": "all stop the atoms closer together"}}, {"energy_eV": 10, "distance_Å": {"r²SCAN": 1.784, "LDA": 1.753, "PBE0": 1.786, "ωB97M-V": 1.789, "Hartree–Fock": 1.868, "MP2": 1.793, "CCSD(T)": 1.8, "ZBL": 1.887, "Kr–C": 1.716, "Molière": 1.753}, "formulas'_errors_in_%_of_r²SCAN's_distance": {"ZBL": 5.8, "Kr–C": -3.8, "Molière": -1.7}, "of_the_methods_but_Hartree–Fock": {"spread_in_%_of_r²SCAN's_distance": 2.6, "against_ZBL": "all stop the atoms closer together"}}, {"energy_eV": 30, "distance_Å": {"r²SCAN": 1.514, "LDA": 1.498, "PBE0": 1.514, "ωB97M-V": 1.516, "Hartree–Fock": 1.547, "MP2": 1.516, "CCSD(T)": 1.52, "ZBL": 1.534, "Kr–C": 1.438, "Molière": 1.491}, "formulas'_errors_in_%_of_r²SCAN's_distance": {"ZBL": 1.3, "Kr–C": -5.0, "Molière": -1.5}, "of_the_methods_but_Hartree–Fock": {"spread_in_%_of_r²SCAN's_distance": 1.4, "against_ZBL": "all stop the atoms closer together"}}, {"energy_eV": 100, "distance_Å": {"r²SCAN": 1.199, "LDA": 1.191, "PBE0": 1.199, "ωB97M-V": 1.2, "Hartree–Fock": 1.212, "MP2": 1.199, "CCSD(T)": 1.201, "ZBL": 1.196, "Kr–C": 1.146, "Molière": 1.211}, "formulas'_errors_in_%_of_r²SCAN's_distance": {"ZBL": -0.2, "Kr–C": -4.3, "Molière": 1.1}, "of_the_methods_but_Hartree–Fock": {"spread_in_%_of_r²SCAN's_distance": 0.8, "against_ZBL": "they disagree on the sign"}}, {"energy_eV": 300, "distance_Å": {"r²SCAN": 0.924, "LDA": 0.921, "PBE0": 0.924, "ωB97M-V": 0.925, "Hartree–Fock": 0.929, "MP2": 0.925, "CCSD(T)": 0.925, "ZBL": 0.928, "Kr–C": 0.898, "Molière": 0.967}, "formulas'_errors_in_%_of_r²SCAN's_distance": {"ZBL": 0.4, "Kr–C": -2.8, "Molière": 4.6}, "of_the_methods_but_Hartree–Fock": {"spread_in_%_of_r²SCAN's_distance": 0.5, "against_ZBL": "all stop the atoms closer together"}}, {"energy_eV": 1000, "distance_Å": {"r²SCAN": 0.675, "LDA": 0.673, "PBE0": 0.675, "ωB97M-V": 0.675, "Hartree–Fock": 0.677, "ZBL": 0.674, "Kr–C": 0.656, "Molière": 0.715}, "formulas'_errors_in_%_of_r²SCAN's_distance": {"ZBL": -0.1, "Kr–C": -2.8, "Molière": 5.9}, "of_the_methods_but_Hartree–Fock": {"spread_in_%_of_r²SCAN's_distance": 0.3, "against_ZBL": "they disagree on the sign"}}, {"energy_eV": 3000, "distance_Å": {"r²SCAN": 0.4749, "LDA": 0.4741, "PBE0": 0.4748, "ωB97M-V": 0.4749, "Hartree–Fock": 0.4756, "ZBL": 0.4804, "Kr–C": 0.4696, "Molière": 0.505}, "formulas'_errors_in_%_of_r²SCAN's_distance": {"ZBL": 1.2, "Kr–C": -1.1, "Molière": 6.4}, "of_the_methods_but_Hartree–Fock": {"spread_in_%_of_r²SCAN's_distance": 0.2, "against_ZBL": "all stop the atoms closer together"}}]}, "momentum_transfer_cross_section": {"about": "The classical scattering integral of 1 − cos θ over the impact area, at that energy in the centre-of-mass frame, by our own quadrature. A calculated curve counts only where it's positive, so the pair's attraction is left out. The nuclear stopping is the energy that the moving atom loses to one at rest, integrated over the impact area, and so is that area times half its loss in a head-on collision. It's for the elements' mean masses, and leaves out electronic stopping.", "values": [{"energy_eV": 100, "area_Å²": {"r²SCAN": 5.26, "LDA": 5.2, "PBE0": 5.26, "ωB97M-V": 5.28, "Hartree–Fock": 5.38, "MP2": 5.26, "CCSD(T)": 5.28, "ZBL": 5.21, "Kr–C": 4.74, "Molière": 5.22}, "formulas'_errors_in_%_of_r²SCAN's_area": {"ZBL": -0.9, "Kr–C": -9.9, "Molière": -0.7}, "nuclear_stopping": {"As on Cs": {"energy_in_the_laboratory_eV": 156, "eV_Å²": {"r²SCAN": 379.0, "ZBL": 376.0}}, "Cs on As": {"energy_in_the_laboratory_eV": 277, "eV_Å²": {"r²SCAN": 673.0, "ZBL": 667.0}}}}, {"energy_eV": 300, "area_Å²": {"r²SCAN": 3.22, "LDA": 3.19, "PBE0": 3.22, "ωB97M-V": 3.23, "Hartree–Fock": 3.26, "MP2": 3.22, "CCSD(T)": 3.22, "ZBL": 3.21, "Kr–C": 3.0, "Molière": 3.42}, "formulas'_errors_in_%_of_r²SCAN's_area": {"ZBL": -0.4, "Kr–C": -6.9, "Molière": 6.4}, "nuclear_stopping": {"As on Cs": {"energy_in_the_laboratory_eV": 469, "eV_Å²": {"r²SCAN": 696.0, "ZBL": 694.0}}, "Cs on As": {"energy_in_the_laboratory_eV": 832, "eV_Å²": {"r²SCAN": 1230.0, "ZBL": 1230.0}}}}, {"energy_eV": 1000, "area_Å²": {"r²SCAN": 1.76, "LDA": 1.75, "PBE0": 1.76, "ωB97M-V": 1.76, "Hartree–Fock": 1.77, "ZBL": 1.75, "Kr–C": 1.66, "Molière": 1.96}, "formulas'_errors_in_%_of_r²SCAN's_area": {"ZBL": -0.2, "Kr–C": -5.6, "Molière": 11.5}, "nuclear_stopping": {"As on Cs": {"energy_in_the_laboratory_eV": 1564, "eV_Å²": {"r²SCAN": 1270.0, "ZBL": 1260.0}}, "Cs on As": {"energy_in_the_laboratory_eV": 2774, "eV_Å²": {"r²SCAN": 2250.0, "ZBL": 2240.0}}}}, {"energy_eV": 3000, "area_Å²": {"r²SCAN": 0.917, "LDA": 0.914, "PBE0": 0.917, "ωB97M-V": 0.918, "Hartree–Fock": 0.921, "ZBL": 0.929, "Kr–C": 0.885, "Molière": 1.04}, "formulas'_errors_in_%_of_r²SCAN's_area": {"ZBL": 1.2, "Kr–C": -3.6, "Molière": 13.8}, "nuclear_stopping": {"As on Cs": {"energy_in_the_laboratory_eV": 4691, "eV_Å²": {"r²SCAN": 1980.0, "ZBL": 2010.0}}, "Cs on As": {"energy_in_the_laboratory_eV": 8322, "eV_Å²": {"r²SCAN": 3520.0, "ZBL": 3560.0}}}}]}, "electronic_states": {"about": "In r²SCAN. The screening is the energy as a share of the bare nuclei's repulsion. The spin is the excess of electrons with one spin over those with the other, or 2S. Where S² is well over S(S + 1), the determinant mixes several spin states, and its spin needn't be the true ground state's. Other methods' spins are given where their lowest configuration's differs. A dipole is positive if the second atom's end is. The next configuration's energy is over the lowest's, and is given only where one that was run lies within 1 eV. It has to differ in its numbers of σ, π, δ or φ electrons, or of doubly filled orbitals.", "values": [{"distance_Å": 0.3, "screening": 0.122, "electrons": "32 σ, 37 π, 15 δ, 4 φ", "spin": 2, "S²": 2.01, "highest_filled_level_eV": -3.17, "dipole_D": -0.97, "spin_in_other_methods": {"LDA": 0}, "next_configuration_eV": 0.55, "starts_tried": 18}, {"distance_Å": 0.35, "screening": 0.0964, "electrons": "32 σ, 36 π, 16 δ, 4 φ", "spin": 0, "S²": 0.0, "highest_filled_level_eV": -2.41, "dipole_D": 1.16, "next_configuration_eV": 0.89, "starts_tried": 17}, {"distance_Å": 0.4, "screening": 0.0766, "electrons": "33 σ, 36 π, 15 δ, 4 φ", "spin": 2, "S²": 2.0, "highest_filled_level_eV": -2.61, "dipole_D": -0.03, "next_configuration_eV": 0.4, "starts_tried": 24}, {"distance_Å": 0.45, "screening": 0.0607, "electrons": "34 σ, 36 π, 14 δ, 4 φ", "spin": 0, "S²": 1.0, "highest_filled_level_eV": -3.64, "dipole_D": -1.83, "spin_in_other_methods": {"LDA": 2, "PBE0": 2, "ωB97M-V": 2, "Hartree–Fock": 2}, "next_configuration_eV": 0.67, "starts_tried": 23}, {"distance_Å": 0.5, "screening": 0.0491, "electrons": "34 σ, 36 π, 16 δ, 2 φ", "spin": 2, "S²": 2.01, "highest_filled_level_eV": -2.85, "dipole_D": -2.31, "spin_in_other_methods": {"Hartree–Fock": 4}, "next_configuration_eV": 0.02, "starts_tried": 33}, {"distance_Å": 0.6, "screening": 0.0337, "electrons": "36 σ, 38 π, 14 δ", "spin": 4, "S²": 6.01, "highest_filled_level_eV": -3.93, "dipole_D": 1.06, "next_configuration_eV": 0.42, "starts_tried": 23}, {"distance_Å": 0.7, "screening": 0.0236, "electrons": "36 σ, 38 π, 14 δ", "spin": 4, "S²": 6.01, "highest_filled_level_eV": -3.5, "dipole_D": 0.43, "spin_in_other_methods": {"MP2": 0, "CCSD(T)": 0}, "next_configuration_eV": 0.43, "starts_tried": 24}, {"distance_Å": 0.8, "screening": 0.0164, "electrons": "36 σ, 40 π, 12 δ", "spin": 0, "S²": 0.0, "highest_filled_level_eV": -3.7, "dipole_D": 0.71, "starts_tried": 16}, {"distance_Å": 0.9, "screening": 0.0115, "electrons": "36 σ, 40 π, 12 δ", "spin": 0, "S²": 0.0, "highest_filled_level_eV": -3.83, "dipole_D": 1.57, "starts_tried": 14}, {"distance_Å": 1.0, "screening": 0.0083, "electrons": "36 σ, 40 π, 12 δ", "spin": 0, "S²": 0.0, "highest_filled_level_eV": -3.99, "dipole_D": 2.3, "starts_tried": 11}, {"distance_Å": 1.1, "screening": 0.00613, "electrons": "36 σ, 40 π, 12 δ", "spin": 0, "S²": 0.0, "highest_filled_level_eV": -4.11, "dipole_D": 2.73, "starts_tried": 11}, {"distance_Å": 1.2, "screening": 0.00457, "electrons": "36 σ, 40 π, 12 δ", "spin": 0, "S²": 0.0, "highest_filled_level_eV": -4.19, "dipole_D": 3.01, "starts_tried": 11}, {"distance_Å": 1.3, "screening": 0.00339, "electrons": "36 σ, 40 π, 12 δ", "spin": 0, "S²": 0.0, "highest_filled_level_eV": -4.24, "dipole_D": 3.29, "starts_tried": 6}, {"distance_Å": 1.4, "screening": 0.0025, "electrons": "36 σ, 40 π, 12 δ", "spin": 0, "S²": 0.0, "highest_filled_level_eV": -4.26, "dipole_D": 3.63, "starts_tried": 6}, {"distance_Å": 1.5, "screening": 0.00182, "electrons": "36 σ, 40 π, 12 δ", "spin": 0, "S²": 0.0, "highest_filled_level_eV": -4.26, "dipole_D": 3.99, "starts_tried": 6}, {"distance_Å": 1.6, "screening": 0.0013, "electrons": "36 σ, 40 π, 12 δ", "spin": 0, "S²": 0.0, "highest_filled_level_eV": -4.23, "dipole_D": 4.36, "starts_tried": 6}, {"distance_Å": 1.8, "screening": 0.000645, "electrons": "36 σ, 40 π, 12 δ", "spin": 0, "S²": 0.0, "highest_filled_level_eV": -4.13, "dipole_D": 5.08, "starts_tried": 7}, {"distance_Å": 2.0, "screening": 0.000297, "electrons": "36 σ, 40 π, 12 δ", "spin": 0, "S²": 0.0, "highest_filled_level_eV": -3.98, "dipole_D": 5.74, "starts_tried": 7}, {"distance_Å": 2.2, "screening": 0.000121, "electrons": "36 σ, 40 π, 12 δ", "spin": 0, "S²": 0.0, "highest_filled_level_eV": -3.82, "dipole_D": 6.42, "next_configuration_eV": 0.93, "starts_tried": 7}, {"distance_Å": 2.4, "screening": 3.89e-05, "electrons": "36 σ, 40 π, 12 δ", "spin": 0, "S²": 0.0, "highest_filled_level_eV": -3.67, "dipole_D": 7.14, "spin_in_other_methods": {"Hartree–Fock": 2}, "next_configuration_eV": 0.05, "starts_tried": 16}, {"distance_Å": 2.6, "screening": -5.33e-05, "electrons": "37 σ, 39 π, 12 δ", "spin": 2, "S²": 2.01, "highest_filled_level_eV": -3.25, "dipole_D": 7.44, "next_configuration_eV": 0.61, "starts_tried": 18}, {"distance_Å": 2.8, "screening": -0.000111, "electrons": "37 σ, 39 π, 12 δ", "spin": 2, "S²": 2.01, "highest_filled_level_eV": -3.0, "dipole_D": 8.51, "next_configuration_eV": 0.34, "starts_tried": 18}]}, "convergence_with_the_basis": [{"distance_Å": 0.5, "r²SCAN_eV": {"double_zeta": 2603.1, "triple_zeta": 2567.7, "quadruple_zeta": 2559.8}, "triple_over_quadruple_in_%": 0.3}, {"distance_Å": 0.9, "r²SCAN_eV": {"double_zeta": 337.6, "triple_zeta": 334.2, "quadruple_zeta": 333.2}, "triple_over_quadruple_in_%": 0.3}, {"distance_Å": 1.5, "r²SCAN_eV": {"double_zeta": 31.84, "triple_zeta": 31.65, "quadruple_zeta": 31.52}, "triple_over_quadruple_in_%": 0.4}, {"distance_Å": 2.0, "r²SCAN_eV": {"double_zeta": 3.896, "triple_zeta": 3.875, "quadruple_zeta": 3.832}, "triple_over_quadruple_in_%": 1.1}], "against_VASP": {"about": "How close VASP's PAW files can come. These are other runs than those above: r²SCAN without spin and with Fermi smearing of 0.3 eV, for the pair and its atoms, so that both codes treat spin and occupations alike. The values are free energies. VASP had its PBE-made files, a cubic box of 11 Å and the stated cutoff. Its error is against PySCF with all electrons, and includes those of its frozen cores, its overlapping spheres, its cutoff and its box, and that of PySCF's basis. The box's reached 3.5% in tests with Cs, at 3 eV. VASP's error is given as a percentage only where the all-electron repulsion is over 3 eV. A null is a run that didn't converge or finish, as VASP's may not where its spheres overlap far.", "values": [{"distance_Å": 1.0, "all_electrons_eV": 216.2, "VASP_eV": {"As and Cs_sv at 400 eV": 198.0, "As_d and Cs_sv at 400 eV": 299.5, "As_sv_GW and Cs_sv_GW at 900 eV": 267.6}, "error_in_%": {"As and Cs_sv at 400 eV": -8.4, "As_d and Cs_sv at 400 eV": 38.5, "As_sv_GW and Cs_sv_GW at 900 eV": 23.8}}, {"distance_Å": 1.1, "all_electrons_eV": 144.8, "VASP_eV": {"As and Cs_sv at 400 eV": 145.1, "As_d and Cs_sv at 400 eV": 201.6, "As_sv_GW and Cs_sv_GW at 900 eV": 179.9}, "error_in_%": {"As and Cs_sv at 400 eV": 0.2, "As_d and Cs_sv at 400 eV": 39.2, "As_sv_GW and Cs_sv_GW at 900 eV": 24.3}}, {"distance_Å": 1.2, "all_electrons_eV": 98.58, "VASP_eV": {"As and Cs_sv at 400 eV": 103.9, "As_d and Cs_sv at 400 eV": 133.5, "As_sv_GW and Cs_sv_GW at 900 eV": 119.4}, "error_in_%": {"As and Cs_sv at 400 eV": 5.4, "As_d and Cs_sv at 400 eV": 35.4, "As_sv_GW and Cs_sv_GW at 900 eV": 21.2}}, {"distance_Å": 1.3, "all_electrons_eV": 67.33, "VASP_eV": {"As and Cs_sv at 400 eV": 72.88, "As_d and Cs_sv at 400 eV": 87.07, "As_sv_GW and Cs_sv_GW at 900 eV": 78.77}, "error_in_%": {"As and Cs_sv at 400 eV": 8.2, "As_d and Cs_sv at 400 eV": 29.3, "As_sv_GW and Cs_sv_GW at 900 eV": 17.0}}, {"distance_Å": 1.4, "all_electrons_eV": 45.75, "VASP_eV": {"As and Cs_sv at 400 eV": 50.13, "As_d and Cs_sv at 400 eV": 56.16, "As_sv_GW and Cs_sv_GW at 900 eV": 52.15}, "error_in_%": {"As and Cs_sv at 400 eV": 9.6, "As_d and Cs_sv at 400 eV": 22.7, "As_sv_GW and Cs_sv_GW at 900 eV": 14.0}}, {"distance_Å": 1.5, "all_electrons_eV": 30.78, "VASP_eV": {"As and Cs_sv at 400 eV": 33.89, "As_d and Cs_sv at 400 eV": 35.98, "As_sv_GW and Cs_sv_GW at 900 eV": 34.59}, "error_in_%": {"As and Cs_sv at 400 eV": 10.1, "As_d and Cs_sv at 400 eV": 16.9, "As_sv_GW and Cs_sv_GW at 900 eV": 12.4}}, {"distance_Å": 1.6, "all_electrons_eV": 20.44, "VASP_eV": {"As and Cs_sv at 400 eV": 22.57, "As_d and Cs_sv at 400 eV": 22.99, "As_sv_GW and Cs_sv_GW at 900 eV": 22.68}, "error_in_%": {"As and Cs_sv at 400 eV": 10.4, "As_d and Cs_sv at 400 eV": 12.5, "As_sv_GW and Cs_sv_GW at 900 eV": 10.9}}, {"distance_Å": 1.8, "all_electrons_eV": 8.498, "VASP_eV": {"As and Cs_sv at 400 eV": 9.485, "As_d and Cs_sv at 400 eV": 9.267, "As_sv_GW and Cs_sv_GW at 900 eV": 9.093}, "error_in_%": {"As and Cs_sv at 400 eV": 11.6, "As_d and Cs_sv at 400 eV": 9.1, "As_sv_GW and Cs_sv_GW at 900 eV": 7.0}}, {"distance_Å": 2.0, "all_electrons_eV": 2.995, "VASP_eV": {"As and Cs_sv at 400 eV": 3.493, "As_d and Cs_sv at 400 eV": 3.395, "As_sv_GW and Cs_sv_GW at 900 eV": 3.2}}, {"distance_Å": 2.2, "all_electrons_eV": 0.486, "VASP_eV": {"As and Cs_sv at 400 eV": 0.787, "As_d and Cs_sv at 400 eV": 0.75, "As_sv_GW and Cs_sv_GW at 900 eV": 0.617}}]}, "run_times": ["a free atom's levels in PySCF, in r²SCAN and then Hartree–Fock, to choose its frozen core, 2 runs (1 atoms): 3 to 6 s each on 16 vCPUs (AMD EPYC, Intel Xeon).", "all-electron runs of a free atom in PySCF: a search of its configurations in r²SCAN, and then LDA, PBE0, ωB97M-V, Hartree–Fock, MP2 and CCSD(T), 2 runs (1 atoms): 27 to 116 s each on 16 vCPUs (AMD EPYC, Intel Xeon).", "all-electron runs of the pair at each distance in PySCF: a search of its configurations in r²SCAN, and then LDA, PBE0, ωB97M-V, Hartree–Fock, MP2 and CCSD(T) (2 atoms): 4,104 s on 32 vCPUs (AMD EPYC).", "a search of the pair's configurations, in all-electron Hartree–Fock in PySCF (2 atoms): 1,894 s on 16 vCPUs (AMD EPYC).", "all-electron r²SCAN single points without spin in PySCF, of the pair and its atoms (2 atoms): 157 s on 16 vCPUs (AMD EPYC)."]}